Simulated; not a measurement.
{"formula": "SrPt(SO4)2", "space_group": "C2/m", "property": "refractive index and optical absorption", "method": {"name": "r²SCAN by independent particles, moved to HSE06's gap, without excitons, local fields, phonons or spin–orbit coupling", "program": "dft", "known_error": "In our tests on 54 crystals with direct gaps over 1.2 eV, it missed the refractive index measured below the gap by 3% on average, while Abbe numbers were about a quarter too high, and absorption near the edge was often only half the measured."}, "notes": ["If p, d or f levels of Pt form a band edge, spin–orbit coupling mixes them, which can brighten a weak or forbidden transition, though not one that parity forbids, and can shrink the spread between polarisations.", "If this gap lies between the filled and the empty d levels of Pt, excitations within that shell can absorb light far below it.", "The onsets share the error of HSE06's gap. We have no test on such crystals, and in our tests on nine compounds of Pd, Pt or Ir without moments, none an oxide, fluoride or chloride, HSE06 missed the measured gap by 0.3 eV on average, either way.", "Coordinates of k are in the reciprocal axes of the conventional cell.", "The remaining notes are on the crystal's structure and ground state.", "In our tests on compounds of Rh, Ir, Pd, Pt or Au with oxygen or a halogen, the gap in r²SCAN was typically 30 to 50% narrower than HSE06's, which may itself be too wide."], "caution": "Some of these results are doubtful; see the notes after them.", "values": {"refractive_index_at_long_wavelengths": 1.69, "electronic_permittivity": 2.87, "refractive_index_at_589_nm": 1.71, "refractive_index_at_589_nm_by_polarisation": {"nearly perpendicular to the bc plane": 1.65, "along b": 1.73, "at 10° from c": 1.76}, "birefringence_at_long_wavelengths": 0.103, "birefringence_at_589_nm": 0.112, "abbe_number": 52, "onset_of_direct_absorption_at_1_per_μm_eV": 4.69, "onset_above_band_gap_eV": 0.86, "onset_of_direct_absorption_at_10_per_μm_eV": 5.97, "direct_absorption_at_589_nm_per_μm": 0, "efficiency_of_an_ideal_solar_cell_0.5_μm_thick_by_direct_absorption_percent": 0.0}, "structure": {"cell": {"a": 10.082, "b": 5.014, "c": 7.815, "beta": 118.44}, "sites": [["Sr", "2a", 0, 0, 0], ["Pt", "2c", 0, 0, 0.5], ["S", "4i", 0.3992, 0, 0.216], ["O", "4i", 0.2753, 0, 0.2596], ["O", "4i", 0.3577, 0, 0.0092], ["O", "8j", 0.0001, 0.2576, 0.6986]], "relaxed_in": "r²SCAN", "starting_structure": "a calculated one from the Alexandria database"}, "ground_state": {"method": "r²SCAN", "program": "dft", "energy_above_hull_meV_per_atom": 32, "magnetic_order": "none"}, "notes_on_the_results": {"notes": ["Every transition is moved up by 1.52 eV, which makes the least direct gap 3.83 eV, as in HSE06. That is also its band gap.", "The transition across r²SCAN's least direct gap, at a point near k = (0.03, 0.5, −0.5), is forbidden or nearly so: its Kane energy 2|p|²/m is under 0.01 eV. No transition at that point up to 3.0 eV higher has a mean Kane energy of 1 eV.", "Direct absorption that is under 1 per μm, but can still matter in a thick piece, begins at the least direct gap of 3.83 eV.", "Some polarisation reaches 1 per μm at 4.18 eV, but from 5.05 to 5.86 eV none does, and only at 6.75 eV do they all. The first polarisation lies at 44° from c and the last at 12° from a, 62° apart. In between, the strongest absorption falls back to 0.04 per μm, at 5.82 eV.", "Up to 11 eV, the mean ε₂, smoothed, has peaks of 1.7 at 6.3 eV and 2.8 at 8.5 eV.", "Spin–orbit coupling, which is left out, narrows the least direct gap by 0.07 eV, and may move the onsets by as much.", "A weaker band lies below the main absorption, and the onset at 1 per μm may be either's."]}, "run_times": {"this_property": ["HSE06 single point with band energies (12 atoms, 60 k-points, bands at 6 k-points): 24 s on 16 vCPUs (AMD EPYC).", "r²SCAN single point with independent-particle optics, 2 runs (12 atoms, 100 k-points): 16 s (1 k-point for the optics, 28 empty bands) and 4.0 min (48 empty bands) on 4 vCPUs (AMD EPYC).", "Together these used 24 vCPU-minutes."]}}